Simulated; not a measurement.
{"formula": "Ca4Pd3Ge", "space_group": "Pmm2", "property": "plasma frequency and Fermi velocity", "method": {"name": "r²SCAN", "program": "The DFT code and BoltzTraP2 26.3.1", "known_error": "In our tests on 28 metals, its plasma frequencies missed the measured ones by 13% in the median and were mostly too high, most of all in the magnets Fe and FeSn, at 1.7 and 2.6 times the measured."}, "notes": ["BoltzTraP2 interpolated the bands from 1250 irreducible k-points. The sums over the Fermi surface are at 300 K, without spin–orbit coupling. The plasma frequency is Drude's, unscreened. All electrons are taken to have one mean free path λ, which isn't calculated. Correlations that make electrons heavier are left out."], "structure": {"cell": {"a": 4.04, "b": 4.453, "c": 10.715}, "sites": [["Ca", "1a", 0, 0, 0], ["Ca", "1b", 0, 0.5, 0.2931], ["Ca", "1c", 0.5, 0, 0.5088], ["Ca", "1d", 0.5, 0.5, 0.781], ["Pd", "1a", 0, 0, 0.7203], ["Pd", "1b", 0, 0.5, 0.5676], ["Pd", "1c", 0.5, 0, 0.1981], ["Ge", "1d", 0.5, 0.5, 0.0867]], "relaxed_in": "r²SCAN", "starting_structure": "a calculated one from the Alexandria database"}, "values": {"plasma_frequency_eV": 3.2, "rms_fermi_velocity_1e5_m_per_s": 4.75, "resistivity_times_mean_free_path_1e-16_ohm_m2": 24.9, "lowest_plasma_frequency_eV": 1.56, "highest_plasma_frequency_eV": 3.84, "resistivity_times_mean_free_path_along_best_axis_1e-16_ohm_m2": 17.3, "resistivity_times_mean_free_path_along_worst_axis_1e-16_ohm_m2": 89.5}, "ground_state": {"method": "r²SCAN", "program": "dft", "energy_above_hull_meV_per_atom": 55, "magnetic_order": "none"}, "notes_on_the_results": {"notes": ["The plasma frequency is 3.84 eV along a, 3.68 along b and 1.56 along c, with a root mean square of 3.20. On their own k-mesh, these sums have 0.42 states per eV and atom at the Fermi level.", "The resistivity times λ is 17.3 × 10⁻¹⁶ Ω m² along a, 19.6 along b and 89.5 along c, with a harmonic mean of 24.9."]}, "run_times": {"this_property": ["r²SCAN single point with band energies (8 atoms, 240 k-points, bands at 82 k-points): 34 s on 4 vCPUs (AMD EPYC).", "r²SCAN single point with band energies, 6 runs (8 atoms, 240 k-points): from 14 s (bands at 195 k-points) to 42 s (bands at 1,250 k-points) on 16 vCPUs (AMD EPYC), summing to 2.5 min.", "BoltzTraP2, band interpolation and Boltzmann transport, 4 runs (8 atoms): from 4 s (4 bands, 82 irreducible k-points) to 13 s (5 bands, 1,250 irreducible k-points) on 4 vCPUs (AMD EPYC), summing to 27 s.", "Together these used 44 vCPU-minutes."]}}